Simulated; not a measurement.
{"formula": "ScPO4", "space_group": "I4_1/amd", "property": "Bader charges", "method": {"name": "r²SCAN, with Bader's analysis of the density", "program": "our DFT code", "known_error": "In our tests on over 100 crystals, our DFT code's and VASP's mean charges of an element differed by 0.01 e in the median, and by about 0.3 e at most, in perchlorates, where our DFT code's match a calculation with all the electrons."}, "notes": ["A Bader charge is not an oxidation state: in a salt it's usually smaller, and in an alloy it also counts how the atoms share the space.", "Our own script averages the atoms' charges, and gives any maximum of the density on a bond between two like atoms of a non-metal or metalloid to those atoms.", "The remaining notes are on the crystal's structure and ground state.", "The gap in r²SCAN is typically 20 to 30% too narrow, by our tests."], "values": {"mean_charges_e": {"Sc": 2.21, "P": 3.89, "O": -1.52}, "mean_basin_volumes_Å3": {"Sc": 8.1, "P": 2.7, "O": 13.0}}, "structure": {"origin_choice": 2, "cell": {"a": 6.591, "c": 5.793}, "sites": [["Sc", "4a", 0, 0.75, 0.125], ["P", "4b", 0, 0.25, 0.375], ["O", "16h", 0, 0.0698, 0.2066]], "relaxed_in": "r²SCAN", "starting_structure": "a measured one from the Crystallography Open Database"}, "ground_state": {"method": "r²SCAN", "program": "our DFT code", "energy_above_hull_meV_per_atom": 0, "magnetic_order": "none"}, "run_times": {"this_property": ["Our DFT code, r²SCAN single point with Bader charges (12 atoms, 7×7×7 k-mesh): 6 s on 4 vCPUs (AMD EPYC)."]}}